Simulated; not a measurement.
{"formula": "BiScO3", "space_group": "C2/c", "property": "point defect", "of": {"defect": "Sc on Bi's site"}, "method": {"name": "DD-RSH-CAM supercell at one k-point, with the atoms held where r²SCAN left them after a search in PBEsol, and corrected for its size", "program": "VASP 6.6.1, with our DFT code for the band gap and the permittivities, and pydefect 0.10.1 for the correction", "known_error": "This sort of defect wasn't checked systematically, but donors' levels deeper than 0.1 eV were 0.4 eV from measured ones on average, and anion vacancies' 0.2 eV."}, "notes": ["VASP then ran DD-RSH-CAM on six of the defect's structures and on the perfect cell, with the atoms held. Those are the states that were stable in r²SCAN or might become so, and the hybrid hasn't tested any other charge. The valence-band top is the perfect cell's highest level, moved by r²SCAN's step from its k-point to the true top, and the gap of 4.5 eV is DD-RSH-CAM's by our DFT code. These values leave out spin–orbit coupling, which narrows the ground state's gap by 0.28 eV. DD-RSH-CAM's share of exact exchange falls from 100% at short range to 19% at long range, which is the inverse of the crystal's electronic permittivity, and is half way between at 0.3 Å.", "The remaining notes are on the crystal's structure and ground state.", "With spin–orbit coupling a gap in r²SCAN is usually too narrow, so it needn't be nearer the real one than the gap without."], "caution": "Some of these results are doubtful; see the notes after them.", "structure": {"cell": {"a": 9.889, "b": 5.834, "c": 10.063, "beta": 108.47}, "sites": [["Bi", "8f", 0.1354, 0.1826, 0.6337], ["Sc", "4c", 0.25, 0.25, 0], ["Sc", "4e", 0, 0.2479, 0.25], ["O", "8f", 0.0809, 0.182, 0.082], ["O", "8f", 0.1474, 0.0317, 0.8344], ["O", "8f", 0.1602, 0.4642, 0.3673]], "relaxed_in": "r²SCAN", "starting_structure": "a calculated one from the Materials Project"}, "values": {"host_band_gap_eV": 4.49, "stable_charges": null, "transition_levels": [{"charges": "+2/0", "above_valence_band_eV": null, "below_conduction_band_eV": null}, {"charges": "0/-2", "above_valence_band_eV": 4.16, "below_conduction_band_eV": 0.33}]}, "ground_state": {"method": "r²SCAN", "program": "our DFT code", "energy_above_hull_meV_per_atom": 25, "magnetic_order": "none"}, "notes_on_the_results": {"notes": ["Charges from +2 to −2 were calculated, in a supercell of 60 atoms whose images lie 9.9 Å apart. There, at one mean-value k-point, away from Γ, VASP relaxed 17 defect structures with PBEsol, and then, with r²SCAN, the best at each charge that the defect held. A relaxation stops, often at its first step in the second functional, once it is predicted to gain under 4 meV more in the first or 8 meV in the second, and that gain is counted. One that runs out of steps may have up to 50 meV left. The size correction (after Kumagai and Oba) uses a static permittivity of 22 to 55 by axis. Of two sites it is on the one that is lowest at a charge of 0, by 0.00 eV in PBEsol. Its other charges were started only there, and on another site its levels may differ.", "The study in r²SCAN has these doubts. At a charge of +2, but for the move of the valence-band top to HSE06's, holes are bound hardly more deeply than in the perfect crystal, if at all, and may lie on the host. So that charge isn't counted. Whether a charge more positive than 0 is stable isn't known, since that turns on an energy that this method can't give. The hybrid ran only on its structures, so a level beside a charge of +2 isn't settled here either.", "As the Fermi level rises through the gap, the defect's charge seems to go from +2 to 0, then −2. (+2/0) isn't settled, and came out 1.10 eV above the valence-band top and 3.39 eV below the conduction-band bottom. It takes more than one electron at once (negative U), and there the charge +1 lies 0.13 eV higher. (0/−2) lies 4.16 eV above the valence-band top and 0.33 eV below the conduction-band bottom. It takes more than one electron at once (negative U), and there the charge −1 lies 0.19 eV higher.", "Counting from the valence-band top, the study from r²SCAN's energies, in HSE06's gap of 3.9 eV, has (+2/0) at 0.78 eV; (0/−2) at 3.53 eV. That puts (+2/0) 3.11 eV and (0/−2) 0.36 eV below HSE06's conduction-band bottom. Not all of that study's levels are settled.", "At a charge of 0, it has 5 O at 2.01 to 2.36 Å, where Bi had 4 O at 2.17 to 2.52 Å. At a charge of −2, it has 6 O at 2.08 to 2.29 Å, where Bi had 4 O at 2.17 to 2.52 Å, and lies 0.5 Å off the site, and one O atom has moved 1.1 Å towards the defect's site. At a charge of +2, it has 5 O at 2.04 to 2.34 Å, where Bi had 4 O at 2.17 to 2.52 Å.", "At a charge of +2, DD-RSH-CAM leaves a force of 0.8 eV/Å, net of any in the perfect cell, on an atom, so that state might gain up to some tenths of an eV by relaxing.", "At a charge of −2 at least one starting structure didn't settle, or rearranged the whole cell, and is left out. Where Sc has a partly filled d or f shell, its levels are less sure, since its structures and spins are r²SCAN's, and a hybrid too can misplace such a shell.", "An electron that might trap itself beside it wasn't sought. Places off the site weren't searched at a charge of 0, and so small an ion may lie lower at one. This Sc has no valence electron left to give once the defect's charge is 0, so at +2 the further holes are on the host's atoms, some of which may have formed a new bond. Only the nearest neighbours are listed, so longer bonds may be left out.", "In the study in r²SCAN, but for the move of the conduction-band bottom to HSE06's, the last electron at a charge of −2 is bound hardly more deeply, if at all, than one that traps itself in the perfect crystal, which gains perhaps 0.20 eV with its self-interaction avoided. So it may belong or pass to the host, and that charge may not be stable. In our tests on nine oxides of Zn, Cd or main-group metals, DD-RSH-CAM's gap was always wider than the measured one, by 0.7 eV on average. So this gap may be too wide, and levels may lie nearer one edge or both than is given.", "The remaining notes are on the crystal's structure and ground state.", "The crystal's relaxation began in space group Cc with 20 atoms in the primitive cell, and ended within 0.03 Å of the higher symmetry of space group C2/c.", "Without spin–orbit coupling, a wide gap in r²SCAN of an oxide of Bi is typically within about 10% of the measured edge of absorption."]}, "run_times": {"this_property": ["Our DFT code, r²SCAN DFPT permittivity and Born charges with their ground state (20 atoms, 32 k-points, further k-points of its own for the field's response): 78 s on 16 vCPUs (Intel Xeon).", "Our DFT code, RPA@r²SCAN dielectric matrix at one q-point with its ground state (20 atoms, 3 k-points, 1,148 empty bands, 150 eV screening cutoff): 38 s on 16 vCPUs (AMD EPYC).", "Our DFT code, DD-RSH-CAM single point (20 atoms, 24 k-points): 78 s on 16 vCPUs (AMD EPYC).", "Our DFT code, DD-RSH-CAM's screened stand-in single point with band energies (20 atoms, 24 k-points, bands at 1 k-point): 1.8 min on 16 vCPUs (AMD EPYC).", "Our DFT code, r²SCAN single point (20 atoms, 32 k-points): 11 s on 4 vCPUs (AMD EPYC).", "Our DFT code, r²SCAN single point (20 atoms, 192 k-points): 18 s on 16 vCPUs (AMD EPYC).", "Our DFT code, HSE06 single point with band energies (20 atoms, 24 k-points, bands at 1 k-point): 76 s on 16 vCPUs (AMD EPYC).", "Our DFT code, r²SCAN single point with band energies (20 atoms, 64 k-points, bands at 4 k-points): 17 s on 4 vCPUs (AMD EPYC).", "Our DFT code, r²SCAN DFPT Γ-point phonons, permittivity and Born charges with their ground state (20 atoms, 32 k-points, further k-points of its own for the field's response): 2.5 min on 4 vCPUs (AMD EPYC 9R45).", "Our DFT code, r²SCAN DFPT Γ-point phonons with their ground state (20 atoms, 147 k-points): 7 s on one H100 GPU.", "pydefect, finite-size charge corrections, 31 runs: 2 to 4 s each on 4 vCPUs, summing to 80 s.", "Its runs, timed or not, include those on the perfect crystal, and the semilocal search for the defect's structures."]}}